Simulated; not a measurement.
{"material": "ZrNi on Ge(110)", "family": "metallic compounds on silicon and germanium", "design": {"semiconductor": "Ge", "face": "(110)", "contact": "ZrNi"}, "name": "ZrNi on Ge(110)", "semiconductor": "Ge", "semiconductor_face": "(110)", "contact": "ZrNi", "contact_structure": "relaxed from COD 2310219", "contact_space_group": "Cmcm", "spin": "none, so any magnetic order is left out", "terminating_element": null, "segregated_element": null, "method": "Periodic cells of alternating semiconductor and contact, each with two interfaces and its own orientation of the contact, which takes the strain. The learned potential PET-MAD chose each cell's endings and arrangement. Our DFT code then relaxed all but the semiconductor's middle in r²SCAN (PAW, 480 eV). A barrier joins r²SCAN's Fermi level to the bulk's HSE06 band edges through the electrostatic potential in that middle, with spin–orbit coupling in the valence edge. It and the interface energy are means of the cell's two interfaces. The interface energy is against the bulk semiconductor and the strained contact, whose strain energy is the learned potential's, at the chemical potentials given, which are in the middle of any range that is left free, and against the pure element for any added atoms. That with no reservoir has each cell at the potentials that favour it least, of those that the two crystals allow. A relaxation has settled once its forces are under 0.12 eV/Å and the next step promises under 0.03 eV, or once they are under 0.35 eV/Å and two steps have gained under 0.03 eV.", "check_against_measurements": {"summary": "This method failed its comparison with measurements on such contacts. Against published barriers of 12 compound contacts on Si and Ge, half of them sputtered nitrides and most with one reading, it was 0.30 eV off (root mean square). The difference between two contacts was 0.36 eV off, which is worse than the 0.26 eV of predicting none, and had the right sign in only 7 of 18 pairs that differ by 0.2 eV or more. Three of the nitrides, including the worst miss, had an amorphous layer at the interface, which the calculation lacks, but it fails without them too. SiGe and interface energies are unchecked. So these values are this method's, and aren't known to be a real contact's.", "properties": {}}, "known_limit": "In the comparison with measurements, six of the seven contacts on Ge whose electron barriers were calculated under 0.35 eV measure 0.49 to 0.60 eV. So a low calculated electron barrier on Ge, or a high one for holes, is probably not a real contact's.", "notes": ["every interface is clean and at 0 K; the search lets the outer 3 to 4 Å of each crystal mix, which for a reactive metal can take up most or all of the contact, as that may be only 11 Å thick", "the search is short and can miss the lowest arrangement, and the barriers have no image lowering or band bending", "the k-mesh is shifted to leave out the zone's centre, so states at a band's very edge aren't sampled; a negative barrier means that the Fermi level lies in the band, and its size is rough", "VASP supplied the band edges' small steps from the k-mesh to the true extrema, and the spin–orbit shift"], "caution": "Some of these results are doubtful; see the notes after them.", "electron_barrier_eV": 0.49, "hole_barrier_eV": 0.17, "hse06_band_gap_eV": 0.65, "interface_energy_J_per_m2": 0.18, "interface_energy_with_no_reservoir_J_per_m2": 0.35, "values_are": "means over the cells", "cells_without_a_result": 0, "barrier_standard_error_eV": 0.07, "barrier_standard_error_is": "from the 0.14 eV by which such a contact's cells usually scatter", "chemical_potentials_against_the_elements_eV": {"Ge": 0.0, "Zr": -0.46, "Ni": -0.46}, "cells": [{"contact_face": "(001)", "contact_strains_percent": [6.3, -1.9], "area_angstrom2": 68.3, "formula": "Ge82Ni32Zr36", "electron_barrier_eV": 0.57, "hole_barrier_eV": 0.09, "interface_energy_J_per_m2": 0.05, "rough_electron_barriers_at_the_semiconductors_upper_and_lower_faces_from_the_field_in_its_middle_eV": [0.45, 0.68], "k_mesh": [4, 4, 1], "largest_force_eV_per_angstrom": 0.066, "relaxation_settled": true, "thickest_mixed_layer_angstrom": 2.3, "contact_atoms": 68, "contact_atoms_over_3.6_angstrom_from_the_semiconductors": 43, "structure_from_the_learned_potential": {"lattice_angstrom": [[4.013, 5.676, 0.0], [-8.027, 5.676, 0.0], [1.281, 1.132, 43.72]], "species": ["Zr", "Ni", "Zr", "Ni", "Ni", "Zr", "Zr", "Ni", "Zr", "Zr", "Ni", "Zr", "Ni", "Zr", "Ni", "Ni", "Ge", "Ge", "Ge", "Ge", "Ge", "Ge", "Ge", "Ge", "Zr", "Ge", "Ge", "Zr", "Ge", "Ge", "Ge", "Ge", "Ge", "Ge", "Ge", "Ge", "Ge", "Ge", "Ge", "Ge", "Ge", "Ge", "Ge", "Ge", "Ge", "Ge", "Ge", "Ge", "Ge", "Ge", "Ge", "Ge", "Ge", "Ge", "Ge", "Ge", "Ge", "Ge", "Ge", "Ge", "Ge", "Ge", "Ge", "Ge", "Ge", "Ge", "Ge", "Ge", "Ge", "Ge", "Ge", "Ge", "Ge", "Ge", "Ge", "Ge", "Ge", "Ge", "Ge", "Ge", "Ge", "Ge", "Ge", "Ge", "Ge", "Ge", "Ge", "Ge", "Ge", "Ge", "Ge", "Ge", "Ge", "Ge", "Zr", "Zr", "Ge", "Ge", "Ge", "Ge", "Ge", "Ge", "Ni", "Ni", "Zr", "Zr", "Zr", "Ni", "Ni", "Zr", "Ni", "Ni", "Zr", "Zr", "Zr", "Ni", "Ni", "Zr", "Zr", "Zr", "Zr", "Zr", "Ni", "Ni", "Ni", "Ni", "Ni", "Ni", "Ni", "Ni", "Zr", "Zr", "Zr", "Zr", "Zr", "Zr", "Zr", "Zr", "Ni", "Ni", "Ni", "Ni", "Ni", "Ni", "Ni", "Ni", "Zr", "Zr", "Zr", "Zr"], "cartesian_positions_angstrom": [[-1.346, 1.828, -15.439], [3.314, 4.731, -15.398], [-2.342, 8.84, -15.338], [1.405, 2.114, -15.379], [-3.463, 3.505, -15.314], [-4.324, 6.078, -15.286], [0.59, 4.642, -15.3], [-1.698, 6.092, -15.295], [0.943, 0.184, -13.71], [-0.081, 7.272, -13.565], [-4.775, 4.208, -13.314], [2.752, 3.093, -13.358], [2.342, 5.925, -13.309], [-2.121, 4.472, -13.223], [0.02, 2.6, -13.173], [-2.689, 7.004, -13.135], [0.549, 4.731, -12.356], [-2.698, 9.135, -12.4], [-4.638, 6.245, -12.287], [-1.696, 2.021, -11.736], [3.512, 4.914, -11.365], [1.367, 1.708, -11.274], [-3.896, 3.243, -11.291], [-1.54, 6.971, -10.871], [-4.063, 8.053, -10.16], [0.157, 5.394, -9.995], [2.264, 6.582, -9.511], [-5.843, 4.888, -10.175], [3.883, 4.8, -8.35], [-4.058, 4.377, -8.148], [2.095, 2.768, -8.132], [-0.011, 4.079, -7.968], [-2.075, 8.386, -8.198], [-2.108, 2.824, -7.994], [-2.007, 7.095, -6.02], [-6.02, 7.095, -6.02], [2.007, 7.095, -6.02], [-4.013, 5.676, -6.02], [-8.027, 5.676, -6.02], [0.0, 5.676, -6.02], [-4.013, 4.257, -4.013], [-4.013, 9.932, -4.013], [0.0, 4.257, -4.013], [-2.007, 8.514, -4.013], [-6.02, 8.514, -4.013], [-2.007, 2.838, -4.013], [-2.007, 7.095, -2.007], [-6.02, 7.095, -2.007], [2.007, 7.095, -2.007], [-4.013, 5.676, -2.007], [-8.027, 5.676, -2.007], [0.0, 5.676, -2.007], [-4.013, 4.257, 0.0], [-4.013, 9.932, 0.0], [0.0, 4.257, 0.0], [-2.007, 8.514, 0.0], [-6.02, 8.514, 0.0], [-2.007, 2.838, 0.0], [-2.007, 7.095, 2.007], [-6.02, 7.095, 2.007], [2.007, 7.095, 2.007], [-4.013, 5.676, 2.007], [-8.027, 5.676, 2.007], [0.0, 5.676, 2.007], [-4.013, 4.257, 4.013], [-4.013, 9.932, 4.013], [0.0, 4.257, 4.013], [-2.007, 8.514, 4.013], [-6.02, 8.514, 4.013], [-2.007, 2.838, 4.013], [-2.007, 7.095, 6.02], [-6.02, 7.095, 6.02], [2.007, 7.095, 6.02], [-4.013, 5.676, 6.02], [-8.027, 5.676, 6.02], [0.0, 5.676, 6.02], [1.984, 2.851, 7.989], [-4.027, 9.916, 8.01], [-1.993, 8.528, 8.037], [-3.983, 4.27, 8.05], [-2.006, 2.819, 8.06], [-0.025, 4.29, 8.081], [-6.034, 6.975, 9.881], [3.944, 5.628, 10.022], [-3.934, 5.691, 10.08], [-1.974, 7.188, 10.103], [-0.015, 5.696, 10.139], [-2.024, 1.46, 10.13], [-6.113, 8.336, 11.829], [-1.984, 8.678, 12.107], [-3.895, 4.294, 12.138], [-4.043, 10.1, 12.168], [-0.103, 4.283, 12.213], [-2.003, 2.682, 12.329], [-0.291, 1.021, 13.956], [2.001, 3.786, 14.1], [-1.761, 7.386, 14.2], [-3.562, 5.594, 14.254], [-0.246, 5.23, 14.792], [-5.719, 6.869, 15.015], [-2.517, 2.521, 15.344], [-3.753, 9.931, 15.561], [-2.229, 4.745, 16.181], [-0.493, 7.154, 16.204], [-5.023, 4.167, 16.224], [-3.272, 7.249, 16.586], [2.044, 5.76, 16.604], [-7.203, 6.22, 16.639], [-5.483, 8.656, 16.645], [-0.091, 3.0, 16.619], [-3.699, 5.256, 18.328], [-1.514, 8.333, 18.342], [-2.879, 2.754, 18.359], [-0.941, 5.653, 18.437], [-3.774, 9.875, 18.502], [1.381, 4.047, 18.544], [-0.583, 1.208, 18.55], [-5.836, 6.997, 18.687], [-0.112, 2.966, 20.454], [1.913, 5.8, 20.44], [-3.036, 7.173, 20.402], [-5.05, 4.296, 20.459], [-2.346, 4.49, 20.41], [-0.292, 7.369, 20.41], [-5.262, 8.822, 20.492], [-7.342, 5.875, 20.511], [-3.627, 5.448, 22.424], [-1.625, 8.269, 22.431], [1.36, 4.044, 22.431], [-0.631, 1.207, 22.442], [-5.861, 7.029, 22.392], [-3.853, 9.86, 22.459], [-0.878, 5.623, 22.433], [-2.874, 2.78, 22.442], [-0.068, 2.919, 24.422], [1.941, 5.774, 24.387], [-3.081, 7.175, 24.404], [-5.069, 4.345, 24.447], [-2.327, 4.48, 24.422], [-0.28, 7.377, 24.414], [-5.33, 8.727, 24.397], [-7.284, 5.952, 24.414], [-3.613, 5.475, 26.422], [-1.645, 8.258, 26.404], [1.395, 4.08, 26.348], [-0.676, 1.169, 26.372], [-5.857, 7.024, 26.442], [-3.869, 9.861, 26.362], [-0.857, 5.625, 26.342], [-2.878, 2.772, 26.472]]}, "structure_relaxed_in_r2scan": {"lattice_angstrom": [[4.013, 5.676, 0.0], [-8.027, 5.676, 0.0], [1.291, 1.074, 43.643]], "species": ["Zr", "Ni", "Zr", "Ni", "Ni", "Zr", "Zr", "Ni", "Zr", "Zr", "Ni", "Zr", "Ni", "Zr", "Ni", "Ni", "Ge", "Ge", "Ge", "Ge", "Ge", "Ge", "Ge", "Ge", "Zr", "Ge", "Ge", "Zr", "Ge", "Ge", "Ge", "Ge", "Ge", "Ge", "Ge", "Ge", "Ge", "Ge", "Ge", "Ge", "Ge", "Ge", "Ge", "Ge", "Ge", "Ge", "Ge", "Ge", "Ge", "Ge", "Ge", "Ge", "Ge", "Ge", "Ge", "Ge", "Ge", "Ge", "Ge", "Ge", "Ge", "Ge", "Ge", "Ge", "Ge", "Ge", "Ge", "Ge", "Ge", "Ge", "Ge", "Ge", "Ge", "Ge", "Ge", "Ge", "Ge", "Ge", "Ge", "Ge", "Ge", "Ge", "Ge", "Ge", "Ge", "Ge", "Ge", "Ge", "Ge", "Ge", "Ge", "Ge", "Ge", "Ge", "Zr", "Zr", "Ge", "Ge", "Ge", "Ge", "Ge", "Ge", "Ni", "Ni", "Zr", "Zr", "Zr", "Ni", "Ni", "Zr", "Ni", "Ni", "Zr", "Zr", "Zr", "Ni", "Ni", "Zr", "Zr", "Zr", "Zr", "Zr", "Ni", "Ni", "Ni", "Ni", "Ni", "Ni", "Ni", "Ni", "Zr", "Zr", "Zr", "Zr", "Zr", "Zr", "Zr", "Zr", "Ni", "Ni", "Ni", "Ni", "Ni", "Ni", "Ni", "Ni", "Zr", "Zr", "Zr", "Zr"], "cartesian_positions_angstrom": [[-1.342, 1.858, -15.463], [3.293, 4.708, -15.389], [-2.328, 8.877, -15.341], [1.437, 2.173, -15.38], [-3.422, 3.552, -15.334], [-4.324, 6.122, -15.288], [0.572, 4.677, -15.28], [-1.701, 6.121, -15.312], [0.927, 0.218, -13.74], [-0.065, 7.295, -13.58], [-4.783, 4.21, -13.379], [2.762, 3.122, -13.344], [2.338, 5.964, -13.305], [-2.157, 4.541, -13.177], [-0.036, 2.606, -13.171], [-2.713, 7.048, -13.157], [0.545, 4.73, -12.352], [-2.7, 9.182, -12.369], [-4.68, 6.263, -12.297], [-1.683, 2.056, -11.688], [3.507, 4.933, -11.382], [1.31, 1.747, -11.29], [-3.917, 3.305, -11.302], [-1.504, 7.037, -10.884], [-4.055, 8.058, -10.17], [0.133, 5.414, -9.994], [2.213, 6.617, -9.486], [-5.895, 4.947, -10.117], [3.786, 4.829, -8.386], [-4.06, 4.389, -8.155], [2.087, 2.748, -8.126], [-0.015, 4.079, -7.975], [-2.133, 8.415, -8.199], [-2.122, 2.837, -7.963], [-2.007, 7.095, -6.02], [-6.02, 7.095, -6.02], [2.007, 7.095, -6.02], [-4.013, 5.676, -6.02], [-8.027, 5.676, -6.02], [0.0, 5.676, -6.02], [-4.013, 4.257, -4.013], [-4.013, 9.932, -4.013], [0.0, 4.257, -4.013], [-2.007, 8.514, -4.013], [-6.02, 8.514, -4.013], [-2.007, 2.838, -4.013], [-2.007, 7.095, -2.007], [-6.02, 7.095, -2.007], [2.007, 7.095, -2.007], [-4.013, 5.676, -2.007], [-8.027, 5.676, -2.007], [0.0, 5.676, -2.007], [-4.013, 4.257, 0.0], [-4.013, 9.932, 0.0], [0.0, 4.257, 0.0], [-2.007, 8.514, 0.0], [-6.02, 8.514, 0.0], [-2.007, 2.838, 0.0], [-2.007, 7.095, 2.007], [-6.02, 7.095, 2.007], [2.007, 7.095, 2.007], [-4.013, 5.676, 2.007], [-8.027, 5.676, 2.007], [0.0, 5.676, 2.007], [-4.013, 4.257, 4.013], [-4.013, 9.932, 4.013], [0.0, 4.257, 4.013], [-2.007, 8.514, 4.013], [-6.02, 8.514, 4.013], [-2.007, 2.838, 4.013], [-2.007, 7.095, 6.02], [-6.02, 7.095, 6.02], [2.007, 7.095, 6.02], [-4.013, 5.676, 6.02], [-8.027, 5.676, 6.02], [0.0, 5.676, 6.02], [1.994, 2.862, 7.974], [-4.015, 9.921, 8.002], [-1.988, 8.53, 8.033], [-3.987, 4.279, 8.045], [-2.013, 2.828, 8.05], [-0.019, 4.284, 8.08], [-6.034, 7.005, 9.864], [3.962, 5.645, 10.003], [-3.941, 5.711, 10.064], [-1.977, 7.195, 10.093], [-0.015, 5.706, 10.131], [-2.012, 1.46, 10.108], [-6.019, 8.379, 11.816], [-1.995, 8.696, 12.082], [-3.897, 4.32, 12.114], [-4.049, 10.14, 12.157], [-0.059, 4.302, 12.214], [-2.001, 2.708, 12.287], [-0.343, 1.072, 13.941], [2.057, 3.715, 14.145], [-1.835, 7.451, 14.211], [-3.554, 5.597, 14.252], [-0.198, 5.172, 14.717], [-5.74, 6.843, 15.018], [-2.551, 2.522, 15.396], [-3.701, 9.881, 15.553], [-2.202, 4.738, 16.165], [-0.51, 7.084, 16.15], [-5.012, 4.157, 16.217], [-3.31, 7.214, 16.622], [2.067, 5.725, 16.53], [-7.173, 6.17, 16.666], [-5.462, 8.646, 16.715], [-0.062, 2.957, 16.643], [-3.75, 5.2, 18.345], [-1.494, 8.328, 18.358], [-2.872, 2.709, 18.355], [-0.956, 5.635, 18.433], [-3.785, 9.858, 18.481], [1.374, 4.122, 18.55], [-0.648, 1.149, 18.547], [-5.869, 6.995, 18.712], [-0.117, 2.959, 20.391], [1.903, 5.798, 20.465], [-3.043, 7.139, 20.369], [-5.078, 4.271, 20.474], [-2.367, 4.44, 20.384], [-0.29, 7.374, 20.416], [-5.234, 8.838, 20.467], [-7.365, 5.821, 20.494], [-3.617, 5.437, 22.386], [-1.651, 8.238, 22.418], [1.322, 4.005, 22.397], [-0.615, 1.245, 22.408], [-5.854, 7.022, 22.331], [-3.862, 9.848, 22.453], [-0.88, 5.589, 22.407], [-2.859, 2.762, 22.433], [-0.073, 2.911, 24.406], [1.954, 5.762, 24.32], [-3.1, 7.154, 24.369], [-5.085, 4.352, 24.377], [-2.344, 4.476, 24.385], [-0.272, 7.356, 24.362], [-5.352, 8.671, 24.352], [-7.256, 5.973, 24.364], [-3.634, 5.472, 26.381], [-1.655, 8.257, 26.322], [1.408, 4.103, 26.286], [-0.706, 1.131, 26.328], [-5.868, 7.006, 26.413], [-3.868, 9.844, 26.265], [-0.85, 5.617, 26.269], [-2.873, 2.755, 26.414]]}}, {"contact_face": "(010)", "contact_strains_percent": [4.6, -5.7], "area_angstrom2": 91.1, "formula": "Ge109Ni44Zr50", "electron_barrier_eV": 0.38, "hole_barrier_eV": 0.28, "interface_energy_J_per_m2": 0.01, "rough_electron_barriers_at_the_semiconductors_upper_and_lower_faces_from_the_field_in_its_middle_eV": [0.24, 0.52], "depth_of_the_deepest_atom_whose_bonding_differs_from_the_bulks_angstrom": 4.1, "k_mesh": [4, 2, 1], "largest_force_eV_per_angstrom": 0.064, "relaxation_settled": true, "thickest_mixed_layer_angstrom": 3.4, "contact_atoms": 94, "contact_atoms_over_3.6_angstrom_from_the_semiconductors": 58, "structure_from_the_learned_potential": {"lattice_angstrom": [[-8.027, 0.0, 0.0], [-4.013, -11.351, 0.0], [0.952, -4.803, 43.62]], "species": ["Ni", "Ni", "Ni", "Ni", "Ni", "Ni", "Ni", "Zr", "Zr", "Zr", "Zr", "Zr", "Zr", "Zr", "Ge", "Ge", "Ge", "Ge", "Zr", "Zr", "Ge", "Zr", "Zr", "Ge", "Ge", "Zr", "Ge", "Zr", "Ge", "Ni", "Ni", "Zr", "Ge", "Ge", "Ge", "Ge", "Ge", "Ge", "Ge", "Ge", "Ge", "Ge", "Ge", "Ge", "Ge", "Ge", "Ge", "Ge", "Ge", "Ge", "Ge", "Ge", "Ge", "Ge", "Ge", "Ge", "Ge", "Ge", "Ge", "Ge", "Ge", "Ge", "Ge", "Ge", "Ge", "Ge", "Ge", "Ge", "Ge", "Ge", "Ge", "Ge", "Ge", "Ge", "Ge", "Ge", "Ge", "Ge", "Ge", "Ge", "Ge", "Ge", "Ge", "Ge", "Ge", "Ge", "Ge", "Ge", "Ge", "Ge", "Ge", "Ge", "Ge", "Ge", "Ge", "Ge", "Ge", "Ge", "Ge", "Ge", "Ge", "Ge", "Ge", "Ge", "Ge", "Ge", "Ge", "Ge", "Ge", "Ge", "Ge", "Ge", "Ge", "Ge", "Ge", "Ge", "Ge", "Ge", "Ge", "Ge", "Ge", "Ge", "Ge", "Ge", "Zr", "Ge", "Ge", "Ge", "Ge", "Ge", "Ge", "Ge", "Ge", "Zr", "Zr", "Zr", "Zr", "Zr", "Zr", "Zr", "Ni", "Ni", "Ni", "Ni", "Ni", "Ni", "Ni", "Ni", "Ni", "Ni", "Ni", "Ni", "Ni", "Ni", "Zr", "Zr", "Zr", "Zr", "Zr", "Zr", "Zr", "Zr", "Zr", "Zr", "Zr", "Zr", "Zr", "Zr", "Ni", "Ni", "Ni", "Ni", "Ni", "Ni", "Ni", "Ni", "Ni", "Ni", "Ni", "Ni", "Ni", "Ni", "Zr", "Zr", "Zr", "Zr", "Zr", "Zr", "Zr", "Zr", "Zr", "Zr", "Zr", "Zr", "Zr", "Zr", "Ni", "Ni", "Ni", "Ni", "Ni", "Ni", "Ni"], "cartesian_positions_angstrom": [[-6.833, -9.777, -17.678], [-4.25, -8.398, -17.593], [-6.422, -5.164, -17.512], [-8.564, -1.838, -17.434], [-9.312, -6.81, -17.41], [-6.226, -0.357, -17.332], [-3.339, -3.328, -17.293], [-3.576, -0.701, -16.982], [-3.83, -5.848, -16.927], [-6.017, -2.856, -16.879], [-9.602, -9.264, -16.904], [-8.883, -4.44, -16.712], [-6.686, -7.445, -16.705], [-4.628, -10.802, -16.45], [-1.908, -2.133, -15.557], [-7.188, -9.692, -15.338], [-3.681, -8.475, -15.27], [-5.409, -0.762, -14.954], [-6.717, -5.136, -14.455], [-9.352, -7.108, -14.387], [-4.288, -6.272, -14.276], [-4.006, -3.297, -14.267], [-7.678, -2.119, -14.163], [-9.29, -4.398, -13.798], [-4.239, -10.769, -13.565], [-2.827, -0.364, -13.526], [-8.598, -9.517, -13.247], [-5.829, -8.519, -13.176], [-6.097, -3.414, -12.254], [-1.962, -2.905, -12.209], [-5.262, -5.752, -12.207], [-5.888, -0.393, -12.213], [-7.541, -6.623, -12.168], [-10.958, -9.048, -12.192], [-2.98, -6.559, -12.146], [-0.484, -1.315, -11.739], [-3.955, -2.146, -11.641], [-5.985, -9.711, -10.429], [-2.0, -4.036, -10.178], [-7.9, -11.341, -10.109], [-6.14, -4.403, -10.024], [-3.933, -5.59, -10.015], [-8.192, -5.702, -9.997], [-10.054, -9.93, -9.982], [-4.095, -11.269, -9.806], [-6.045, -8.577, -8.145], [-4.056, -7.107, -8.064], [-5.965, -2.847, -8.059], [-3.97, -1.383, -8.044], [-2.001, -2.849, -8.024], [-8.018, -7.112, -8.02], [-10.042, -8.479, -7.994], [-8.013, -1.48, -7.942], [-10.033, -9.932, -6.02], [-6.02, -9.932, -6.02], [-6.02, -4.257, -6.02], [-2.007, -4.257, -6.02], [-8.027, -5.676, -6.02], [-4.013, -5.676, -6.02], [-8.027, -11.351, -6.02], [-4.013, -11.351, -6.02], [-8.027, -7.095, -4.013], [-4.013, -7.095, -4.013], [-4.013, -1.419, -4.013], [-8.027, -1.419, -4.013], [-6.02, -2.838, -4.013], [-2.007, -2.838, -4.013], [-6.02, -8.514, -4.013], [-10.033, -8.514, -4.013], [-6.02, -4.257, -2.007], [-2.007, -4.257, -2.007], [-6.02, -9.932, -2.007], [-10.033, -9.932, -2.007], [-8.027, -11.351, -2.007], [-4.013, -11.351, -2.007], [-4.013, -5.676, -2.007], [-8.027, -5.676, -2.007], [-4.013, -1.419, 0.0], [-8.027, -1.419, 0.0], [-4.013, -7.095, 0.0], [-8.027, -7.095, 0.0], [-6.02, -8.514, 0.0], [-10.033, -8.514, 0.0], [-2.007, -2.838, 0.0], [-6.02, -2.838, 0.0], [-6.02, -9.932, 2.007], [-10.033, -9.932, 2.007], [-2.007, -4.257, 2.007], [-6.02, -4.257, 2.007], [-4.013, -5.676, 2.007], [-8.027, -5.676, 2.007], [-4.013, -11.351, 2.007], [-8.027, -11.351, 2.007], [-4.013, -7.095, 4.013], [-8.027, -7.095, 4.013], [-8.027, -1.419, 4.013], [-4.013, -1.419, 4.013], [-2.007, -2.838, 4.013], [-6.02, -2.838, 4.013], [-10.033, -8.514, 4.013], [-6.02, -8.514, 4.013], [-2.007, -4.257, 6.02], [-6.02, -4.257, 6.02], [-10.033, -9.932, 6.02], [-6.02, -9.932, 6.02], [-4.013, -11.351, 6.02], [-8.027, -11.351, 6.02], [-8.027, -5.676, 6.02], [-4.013, -5.676, 6.02], [-8.045, -1.481, 7.96], [-3.96, -1.471, 7.991], [-6.076, -8.436, 7.993], [-9.967, -8.484, 8.017], [-3.982, -7.097, 8.038], [-2.006, -2.922, 8.059], [-6.003, -2.905, 8.118], [-8.051, -6.982, 8.146], [-4.026, -11.175, 9.864], [-9.88, -10.064, 9.894], [-6.066, -9.803, 10.032], [-3.867, -0.153, 10.038], [-3.965, -5.668, 10.062], [-6.177, -4.59, 10.135], [-2.477, -3.728, 10.452], [-8.0, -2.561, 10.666], [-7.775, -6.503, 10.698], [-3.511, -1.853, 11.96], [-6.238, -8.199, 12.052], [-8.959, -4.79, 12.183], [-4.008, -6.805, 12.229], [-5.834, -3.248, 12.267], [-9.866, -9.957, 12.315], [-8.1, -0.236, 12.357], [-9.236, -7.393, 13.334], [-6.886, -10.707, 13.499], [-3.479, -4.181, 13.736], [-6.302, -5.832, 13.834], [-8.463, -2.654, 13.842], [-4.036, -9.093, 13.876], [-5.746, -0.907, 13.882], [-6.847, -8.345, 14.392], [-3.02, -1.714, 14.409], [-9.054, -5.128, 14.526], [-9.206, -9.716, 14.529], [-3.556, -6.568, 14.549], [-0.522, -0.225, 14.638], [-5.994, -3.409, 14.634], [-7.809, -6.675, 15.973], [-4.21, -0.119, 15.994], [-10.529, -8.233, 16.01], [-5.623, -9.9, 16.016], [-2.05, -3.417, 16.025], [-4.825, -5.028, 16.067], [-7.178, -1.771, 16.102], [-5.18, -7.479, 16.578], [-10.922, -10.655, 16.613], [-4.582, -2.556, 16.647], [-7.456, -4.256, 16.66], [-8.041, -9.054, 16.693], [-1.752, -1.006, 16.698], [-2.306, -5.83, 16.708], [-4.332, -0.148, 18.883], [-7.182, -1.777, 18.9], [-2.016, -3.404, 18.9], [-7.739, -6.658, 18.902], [-4.869, -5.028, 18.896], [-10.615, -8.262, 18.898], [-5.484, -9.873, 18.882], [-10.911, -10.686, 19.452], [-1.744, -0.962, 19.48], [-4.603, -2.585, 19.474], [-2.287, -5.83, 19.51], [-7.459, -4.225, 19.468], [-5.159, -7.459, 19.45], [-8.06, -9.076, 19.514], [-5.772, -0.971, 21.129], [-8.615, -2.594, 21.096], [-3.438, -4.204, 21.144], [-9.189, -7.458, 21.163], [-6.306, -5.852, 21.109], [-4.014, -9.069, 21.122], [-6.906, -10.691, 21.124], [-0.317, -0.133, 21.679], [-3.189, -1.759, 21.683], [-6.037, -3.421, 21.704], [-3.74, -6.647, 21.705], [-8.884, -5.042, 21.723], [-6.599, -8.279, 21.727], [-9.473, -9.888, 21.737], [-5.748, -0.992, 23.966], [-8.62, -2.567, 23.832], [-3.532, -4.181, 23.902], [-9.189, -7.405, 24.035], [-6.332, -5.885, 23.967], [-3.963, -9.086, 23.955], [-6.894, -10.722, 23.962], [-0.312, -0.155, 24.505], [-3.186, -1.756, 24.516], [-6.159, -3.479, 24.582], [-3.784, -6.646, 24.578], [-8.802, -4.974, 24.578], [-6.629, -8.32, 24.553], [-9.402, -9.858, 24.621]]}, "structure_relaxed_in_r2scan": {"lattice_angstrom": [[-8.027, 0.0, 0.0], [-4.013, -11.351, 0.0], [0.964, -4.824, 43.629]], "species": ["Ni", "Ni", "Ni", "Ni", "Ni", "Ni", "Ni", "Zr", "Zr", "Zr", "Zr", "Zr", "Zr", "Zr", "Ge", "Ge", "Ge", "Ge", "Zr", "Zr", "Ge", "Zr", "Zr", "Ge", "Ge", "Zr", "Ge", "Zr", "Ge", "Ni", "Ni", "Zr", "Ge", "Ge", "Ge", "Ge", "Ge", "Ge", "Ge", "Ge", "Ge", "Ge", "Ge", "Ge", "Ge", "Ge", "Ge", "Ge", "Ge", "Ge", "Ge", "Ge", "Ge", "Ge", "Ge", "Ge", "Ge", "Ge", "Ge", "Ge", "Ge", "Ge", "Ge", "Ge", "Ge", "Ge", "Ge", "Ge", "Ge", "Ge", "Ge", "Ge", "Ge", "Ge", "Ge", "Ge", "Ge", "Ge", "Ge", "Ge", "Ge", "Ge", "Ge", "Ge", "Ge", "Ge", "Ge", "Ge", "Ge", "Ge", "Ge", "Ge", "Ge", "Ge", "Ge", "Ge", "Ge", "Ge", "Ge", "Ge", "Ge", "Ge", "Ge", "Ge", "Ge", "Ge", "Ge", "Ge", "Ge", "Ge", "Ge", "Ge", "Ge", "Ge", "Ge", "Ge", "Ge", "Ge", "Ge", "Ge", "Ge", "Ge", "Ge", "Ge", "Zr", "Ge", "Ge", "Ge", "Ge", "Ge", "Ge", "Ge", "Ge", "Zr", "Zr", "Zr", "Zr", "Zr", "Zr", "Zr", "Ni", "Ni", "Ni", "Ni", "Ni", "Ni", "Ni", "Ni", "Ni", "Ni", "Ni", "Ni", "Ni", "Ni", "Zr", "Zr", "Zr", "Zr", "Zr", "Zr", "Zr", "Zr", "Zr", "Zr", "Zr", "Zr", "Zr", "Zr", "Ni", "Ni", "Ni", "Ni", "Ni", "Ni", "Ni", "Ni", "Ni", "Ni", "Ni", "Ni", "Ni", "Ni", "Zr", "Zr", "Zr", "Zr", "Zr", "Zr", "Zr", "Zr", "Zr", "Zr", "Zr", "Zr", "Zr", "Zr", "Ni", "Ni", "Ni", "Ni", "Ni", "Ni", "Ni"], "cartesian_positions_angstrom": [[-6.859, -9.79, -17.681], [-4.245, -8.372, -17.564], [-6.4, -5.133, -17.487], [-8.626, -1.838, -17.441], [-9.313, -6.798, -17.418], [-6.234, -0.297, -17.364], [-3.317, -3.312, -17.324], [-3.595, -0.692, -16.949], [-3.825, -5.826, -16.867], [-6.059, -2.812, -16.859], [-9.623, -9.235, -16.883], [-8.875, -4.425, -16.736], [-6.711, -7.433, -16.733], [-4.61, -10.823, -16.417], [-1.932, -2.167, -15.535], [-7.159, -9.656, -15.333], [-3.685, -8.417, -15.251], [-5.48, -0.7, -14.962], [-6.721, -5.114, -14.448], [-9.309, -7.144, -14.344], [-4.252, -6.205, -14.225], [-4.141, -3.147, -14.26], [-7.693, -2.137, -14.14], [-9.37, -4.393, -13.888], [-4.235, -10.797, -13.529], [-2.815, -0.349, -13.549], [-8.541, -9.544, -13.209], [-5.775, -8.492, -13.143], [-6.097, -3.404, -12.235], [-1.968, -2.924, -12.248], [-5.229, -5.712, -12.154], [-5.896, -0.414, -12.177], [-7.472, -6.656, -12.142], [-10.906, -9.088, -12.191], [-2.986, -6.618, -12.107], [-0.502, -1.356, -11.714], [-3.924, -2.093, -11.651], [-6.003, -9.68, -10.424], [-1.971, -4.047, -10.192], [-7.9, -11.341, -10.055], [-6.133, -4.361, -9.989], [-3.921, -5.578, -10.006], [-8.166, -5.701, -10.006], [-10.073, -9.99, -9.935], [-4.138, -11.282, -9.794], [-6.05, -8.58, -8.135], [-4.062, -7.106, -8.067], [-5.973, -2.827, -8.039], [-3.965, -1.398, -8.02], [-2.003, -2.871, -8.034], [-8.017, -7.109, -8.022], [-10.047, -8.469, -7.988], [-8.036, -1.483, -7.935], [-10.033, -9.932, -6.02], [-6.02, -9.932, -6.02], [-6.02, -4.257, -6.02], [-2.007, -4.257, -6.02], [-8.027, -5.676, -6.02], [-4.013, -5.676, -6.02], [-8.027, -11.351, -6.02], [-4.013, -11.351, -6.02], [-8.027, -7.095, -4.013], [-4.013, -7.095, -4.013], [-4.013, -1.419, -4.013], [-8.027, -1.419, -4.013], [-6.02, -2.838, -4.013], [-2.007, -2.838, -4.013], [-6.02, -8.514, -4.013], [-10.033, -8.514, -4.013], [-6.02, -4.257, -2.007], [-2.007, -4.257, -2.007], [-6.02, -9.932, -2.007], [-10.033, -9.932, -2.007], [-8.027, -11.351, -2.007], [-4.013, -11.351, -2.007], [-4.013, -5.676, -2.007], [-8.027, -5.676, -2.007], [-4.013, -1.419, 0.0], [-8.027, -1.419, 0.0], [-4.013, -7.095, 0.0], [-8.027, -7.095, 0.0], [-6.02, -8.514, 0.0], [-10.033, -8.514, 0.0], [-2.007, -2.838, 0.0], [-6.02, -2.838, 0.0], [-6.02, -9.932, 2.007], [-10.033, -9.932, 2.007], [-2.007, -4.257, 2.007], [-6.02, -4.257, 2.007], [-4.013, -5.676, 2.007], [-8.027, -5.676, 2.007], [-4.013, -11.351, 2.007], [-8.027, -11.351, 2.007], [-4.013, -7.095, 4.013], [-8.027, -7.095, 4.013], [-8.027, -1.419, 4.013], [-4.013, -1.419, 4.013], [-2.007, -2.838, 4.013], [-6.02, -2.838, 4.013], [-10.033, -8.514, 4.013], [-6.02, -8.514, 4.013], [-2.007, -4.257, 6.02], [-6.02, -4.257, 6.02], [-10.033, -9.932, 6.02], [-6.02, -9.932, 6.02], [-4.013, -11.351, 6.02], [-8.027, -11.351, 6.02], [-8.027, -5.676, 6.02], [-4.013, -5.676, 6.02], [-8.052, -1.471, 7.936], [-3.915, -1.492, 7.984], [-6.044, -8.437, 7.988], [-9.968, -8.503, 8.027], [-3.96, -7.074, 8.047], [-1.969, -2.972, 8.09], [-5.983, -2.878, 8.067], [-8.038, -7.022, 8.106], [-4.024, -11.172, 9.844], [-9.868, -10.09, 9.9], [-6.07, -9.803, 10.012], [-3.865, -0.171, 10.022], [-3.934, -5.623, 10.087], [-6.098, -4.495, 10.048], [-2.508, -3.652, 10.587], [-8.021, -2.572, 10.604], [-7.674, -6.383, 10.582], [-3.718, -1.842, 11.991], [-6.21, -8.228, 12.024], [-8.94, -4.872, 12.144], [-3.997, -6.913, 12.173], [-5.893, -3.254, 12.273], [-9.955, -9.89, 12.298], [-8.258, -0.304, 12.316], [-9.332, -7.41, 13.552], [-6.895, -10.75, 13.595], [-3.516, -4.216, 13.785], [-6.305, -5.863, 13.832], [-8.525, -2.645, 13.797], [-4.084, -9.152, 13.887], [-5.844, -0.909, 13.854], [-6.873, -8.342, 14.36], [-3.125, -1.77, 14.398], [-8.996, -5.068, 14.496], [-9.247, -9.793, 14.516], [-3.695, -6.618, 14.523], [-0.526, -0.23, 14.66], [-6.031, -3.437, 14.63], [-7.816, -6.674, 15.983], [-4.234, -0.139, 16.011], [-10.581, -8.255, 16.01], [-5.672, -9.921, 16.031], [-2.075, -3.427, 16.034], [-4.862, -5.042, 16.067], [-7.229, -1.807, 16.11], [-5.196, -7.503, 16.588], [-10.937, -10.689, 16.602], [-4.631, -2.554, 16.644], [-7.49, -4.265, 16.65], [-8.089, -9.054, 16.661], [-1.778, -1.018, 16.696], [-2.342, -5.85, 16.664], [-4.338, -0.151, 18.883], [-7.195, -1.786, 18.901], [-2.034, -3.418, 18.899], [-7.758, -6.659, 18.915], [-4.892, -5.035, 18.889], [-10.628, -8.274, 18.907], [-5.501, -9.875, 18.892], [-10.926, -10.696, 19.445], [-1.756, -0.968, 19.479], [-4.612, -2.589, 19.469], [-2.318, -5.838, 19.496], [-7.47, -4.232, 19.464], [-5.168, -7.465, 19.457], [-8.075, -9.079, 19.509], [-5.77, -0.97, 21.132], [-8.622, -2.599, 21.105], [-3.461, -4.211, 21.153], [-9.209, -7.46, 21.172], [-6.32, -5.853, 21.129], [-4.014, -9.073, 21.147], [-6.92, -10.695, 21.138], [-0.317, -0.144, 21.684], [-3.191, -1.771, 21.682], [-6.05, -3.416, 21.708], [-3.748, -6.648, 21.711], [-8.895, -5.04, 21.73], [-6.615, -8.279, 21.733], [-9.475, -9.891, 21.747], [-5.755, -1.0, 23.989], [-8.644, -2.557, 23.882], [-3.559, -4.183, 23.938], [-9.193, -7.409, 24.053], [-6.344, -5.885, 23.995], [-3.958, -9.082, 23.987], [-6.872, -10.737, 23.982], [-0.263, -0.143, 24.513], [-3.19, -1.776, 24.515], [-6.182, -3.467, 24.552], [-3.799, -6.64, 24.591], [-8.82, -4.98, 24.562], [-6.627, -8.331, 24.554], [-9.407, -9.881, 24.603]]}}, {"contact_face": "(001)", "contact_strains_percent": [0.9, -1.6], "area_angstrom2": 113.9, "formula": "Ge151Ni55Zr59", "electron_barrier_eV": 0.62, "hole_barrier_eV": 0.03, "interface_energy_J_per_m2": 0.26, "rough_electron_barriers_at_the_semiconductors_upper_and_lower_faces_from_the_field_in_its_middle_eV": [0.7, 0.54], "k_mesh": [4, 2, 1], "largest_force_eV_per_angstrom": 0.102, "relaxation_settled": true, "thickest_mixed_layer_angstrom": 2.6, "contact_atoms": 114, "contact_atoms_over_3.6_angstrom_from_the_semiconductors": 72, "structure_from_the_learned_potential": {"lattice_angstrom": [[4.013, 5.676, 0.0], [-12.04, 11.351, 0.0], [4.375, -6.805, 46.201]], "species": ["Zr", "Zr", "Ni", "Zr", "Zr", "Ni", "Zr", "Ni", "Zr", "Ni", "Ni", "Zr", "Ni", "Ni", "Zr", "Zr", "Ni", "Ni", "Zr", "Zr", "Ge", "Ni", "Ni", "Ni", "Ni", "Zr", "Zr", "Zr", "Ge", "Ge", "Ge", "Ge", "Ni", "Ge", "Ge", "Ge", "Ge", "Ge", "Ge", "Zr", "Ge", "Ge", "Ge", "Ge", "Ge", "Ge", "Ge", "Ge", "Ge", "Ge", "Ge", "Ge", "Ge", "Ge", "Ge", "Ge", "Ge", "Ge", "Ge", "Ge", "Ge", "Ge", "Ge", "Ge", "Ge", "Ge", "Ge", "Ge", "Ge", "Ge", "Ge", "Ge", "Ge", "Ge", "Ge", "Ge", "Ge", "Ge", "Ge", "Ge", "Ge", "Ge", "Ge", "Ge", "Ge", "Ge", "Ge", "Ge", "Ge", "Ge", "Ge", "Ge", "Ge", "Ge", "Ge", "Ge", "Ge", "Ge", "Ge", "Ge", "Ge", "Ge", "Ge", "Ge", "Ge", "Ge", "Ge", "Ge", "Ge", "Ge", "Ge", "Ge", "Ge", "Ge", "Ge", "Ge", "Ge", "Ge", "Ge", "Ge", "Ge", "Ge", "Ge", "Ge", "Ge", "Ge", "Ge", "Ge", "Ge", "Ge", "Ge", "Ge", "Ge", "Ge", "Ge", "Ge", "Ge", "Ge", "Ge", "Ge", "Ge", "Ge", "Ge", "Ge", "Ge", "Ge", "Ge", "Ge", "Ge", "Ge", "Ge", "Ge", "Ge", "Ge", "Ge", "Ge", "Ge", "Ge", "Ge", "Ge", "Ge", "Ge", "Ge", "Ge", "Ge", "Ge", "Ge", "Ge", "Ge", "Zr", "Ge", "Ge", "Ge", "Zr", "Ge", "Ge", "Ge", "Ge", "Ge", "Ge", "Ge", "Ni", "Ni", "Ni", "Ge", "Zr", "Zr", "Ni", "Zr", "Ni", "Ni", "Zr", "Zr", "Zr", "Zr", "Ni", "Ni", "Zr", "Ni", "Ni", "Zr", "Ni", "Ni", "Zr", "Zr", "Ni", "Zr", "Zr", "Zr", "Zr", "Zr", "Zr", "Zr", "Zr", "Zr", "Zr", "Ni", "Ni", "Ni", "Ni", "Ni", "Ni", "Ni", "Ni", "Ni", "Ni", "Ni", "Ni", "Ni", "Ni", "Zr", "Zr", "Zr", "Zr", "Zr", "Zr", "Zr", "Zr", "Zr", "Zr", "Zr", "Zr", "Zr", "Zr", "Ni", "Ni", "Ni", "Ni", "Ni", "Ni", "Ni", "Ni", "Ni", "Ni", "Ni", "Ni", "Ni", "Ni", "Zr", "Zr", "Zr", "Zr", "Zr", "Zr", "Zr"], "cartesian_positions_angstrom": [[-0.454, 5.918, -18.17], [-6.939, 13.221, -18.251], [-8.089, 7.923, -18.183], [-5.643, 6.627, -18.13], [-6.305, 9.926, -18.076], [-3.513, 10.376, -18.057], [0.076, 2.669, -17.984], [-2.433, 3.933, -17.973], [-1.077, 9.095, -17.926], [-8.847, 11.436, -18.023], [-9.331, 14.335, -17.978], [-7.482, 16.494, -17.896], [2.178, 6.519, -17.903], [-2.918, 6.922, -17.895], [-4.663, 11.966, -16.316], [-8.946, 9.504, -16.282], [-6.558, 7.889, -16.119], [-7.721, 14.422, -16.092], [-3.8, 8.644, -16.07], [1.919, 4.681, -16.007], [-0.977, 4.33, -15.953], [-7.368, 11.801, -16.014], [-1.24, 6.823, -15.862], [-2.249, 10.91, -15.864], [-0.354, 1.097, -15.821], [1.265, 7.898, -15.79], [-9.762, 12.865, -15.626], [-3.521, 5.395, -15.588], [-1.174, 9.015, -15.036], [-6.24, 9.942, -15.093], [-7.255, 16.27, -14.821], [-6.418, 13.365, -14.526], [0.371, 3.097, -14.452], [-5.394, 6.874, -14.283], [-3.945, 10.796, -14.035], [0.085, 5.793, -13.99], [-8.544, 10.978, -13.964], [-2.393, 7.068, -13.726], [2.694, 6.608, -13.673], [-7.844, 8.027, -13.688], [1.978, 2.799, -12.617], [-3.95, 4.373, -12.517], [-8.205, 15.832, -12.388], [-2.008, 2.837, -12.155], [0.015, 4.245, -12.027], [-6.24, 14.189, -12.034], [-5.895, 8.395, -11.908], [-1.863, 8.54, -11.856], [-3.928, 9.832, -11.841], [-8.152, 9.939, -11.782], [-10.098, 12.892, -10.308], [-3.938, 5.579, -10.186], [3.991, 5.698, -10.184], [2.009, 7.152, -10.073], [-6.067, 12.753, -10.04], [0.047, 5.675, -10.004], [-4.013, 11.379, -9.964], [-1.966, 7.052, -9.936], [-5.938, 7.0, -9.927], [-8.132, 11.442, -9.912], [-10.03, 14.164, -8.121], [-8.045, 15.654, -8.105], [-3.982, 4.27, -8.068], [-6.063, 14.19, -8.036], [-1.992, 2.838, -8.03], [0.024, 4.245, -8.019], [-6.016, 8.517, -8.006], [-1.98, 8.525, -7.994], [-4.008, 9.924, -8.001], [-8.06, 9.914, -7.998], [-6.02, 12.77, -6.02], [-2.007, 7.095, -6.02], [-6.02, 7.095, -6.02], [-10.033, 12.77, -6.02], [2.007, 7.095, -6.02], [-8.027, 11.351, -6.02], [-4.013, 5.676, -6.02], [-4.013, 11.351, -6.02], [0.0, 0.0, -6.02], [0.0, 5.676, -6.02], [-8.027, 9.932, -4.013], [-4.013, 4.257, -4.013], [-4.013, 9.932, -4.013], [-8.027, 15.608, -4.013], [0.0, 4.257, -4.013], [-6.02, 14.189, -4.013], [-2.007, 8.514, -4.013], [-6.02, 8.514, -4.013], [-10.033, 14.189, -4.013], [-2.007, 2.838, -4.013], [-6.02, 12.77, -2.007], [-2.007, 7.095, -2.007], [-6.02, 7.095, -2.007], [-10.033, 12.77, -2.007], [2.007, 7.095, -2.007], [-8.027, 11.351, -2.007], [-4.013, 5.676, -2.007], [-4.013, 11.351, -2.007], [-12.04, 11.351, -2.007], [0.0, 5.676, -2.007], [-8.027, 9.932, 0.0], [-4.013, 4.257, 0.0], [-4.013, 9.932, 0.0], [-8.027, 15.608, 0.0], [0.0, 4.257, 0.0], [-6.02, 14.189, 0.0], [-2.007, 8.514, 0.0], [-6.02, 8.514, 0.0], [-10.033, 14.189, 0.0], [-2.007, 2.838, 0.0], [-6.02, 12.77, 2.007], [-2.007, 7.095, 2.007], [-6.02, 7.095, 2.007], [-10.033, 12.77, 2.007], [2.007, 7.095, 2.007], [-8.027, 11.351, 2.007], [-4.013, 5.676, 2.007], [-4.013, 11.351, 2.007], [0.0, 0.0, 2.007], [0.0, 5.676, 2.007], [-8.027, 9.932, 4.013], [-4.013, 4.257, 4.013], [-4.013, 9.932, 4.013], [-8.027, 15.608, 4.013], [0.0, 4.257, 4.013], [-6.02, 14.189, 4.013], [-2.007, 8.514, 4.013], [-6.02, 8.514, 4.013], [-10.033, 14.189, 4.013], [-2.007, 2.838, 4.013], [-6.02, 12.77, 6.02], [-2.007, 7.095, 6.02], [-6.02, 7.095, 6.02], [-10.033, 12.77, 6.02], [2.007, 7.095, 6.02], [-8.027, 11.351, 6.02], [-4.013, 5.676, 6.02], [-4.013, 11.351, 6.02], [0.0, 0.0, 6.02], [0.0, 5.676, 6.02], [-6.022, 14.205, 7.986], [-3.959, 9.924, 7.988], [1.985, 2.879, 7.993], [-7.993, 9.893, 8.0], [-2.093, 2.827, 8.014], [-0.073, 4.222, 8.018], [-8.015, 15.612, 8.027], [-1.965, 8.489, 8.072], [-5.961, 8.491, 8.088], [-4.044, 4.356, 8.18], [-3.967, 11.48, 9.864], [1.966, 6.899, 9.879], [-6.04, 12.748, 9.932], [-8.068, 11.348, 9.962], [-10.015, 12.828, 9.981], [-0.114, 5.611, 10.042], [-11.987, 11.335, 10.052], [-2.082, 7.132, 10.152], [-5.954, 7.153, 10.202], [-4.014, 5.573, 10.449], [-4.04, 10.048, 11.768], [-2.193, 2.579, 11.819], [-6.031, 14.121, 11.939], [-0.223, 4.084, 12.028], [-8.191, 10.084, 12.071], [-1.94, 8.755, 12.082], [-9.83, 14.079, 12.111], [-7.924, 15.659, 12.156], [-6.084, 8.761, 12.2], [-3.6, 4.45, 13.174], [-8.98, 12.047, 13.595], [-3.178, 7.278, 13.761], [-4.087, 11.369, 13.773], [0.333, 1.887, 13.889], [1.68, 7.003, 13.944], [-6.442, 12.804, 14.052], [-0.964, 5.057, 14.143], [-5.615, 5.911, 14.259], [-7.305, 15.722, 14.664], [-5.905, 9.055, 14.752], [-0.678, 8.259, 14.989], [0.291, 6.275, 15.771], [-5.573, 11.223, 15.68], [-10.418, 11.874, 15.708], [0.8, 3.753, 15.846], [-3.136, 9.504, 15.813], [-8.197, 10.39, 15.816], [-4.768, 7.361, 15.881], [-8.679, 13.733, 15.942], [-4.448, 4.68, 15.995], [-5.953, 14.071, 15.92], [-1.995, 3.168, 16.065], [-7.56, 7.184, 16.036], [2.815, 5.64, 16.153], [-2.399, 6.318, 16.212], [-3.951, 11.065, 17.871], [-9.021, 11.962, 17.86], [-5.789, 9.206, 17.827], [1.727, 7.106, 17.976], [-3.417, 7.992, 17.967], [-0.684, 8.359, 17.962], [-8.493, 8.819, 17.917], [2.409, 3.781, 17.971], [0.576, 1.855, 17.946], [-6.845, 15.692, 17.901], [-2.84, 4.59, 18.067], [-6.316, 12.442, 17.979], [-5.248, 5.929, 18.097], [-0.055, 5.092, 18.203], [-8.754, 13.68, 19.992], [2.719, 5.566, 19.976], [-1.933, 3.107, 20.041], [-2.547, 6.399, 20.03], [-3.113, 9.636, 20.021], [-3.662, 12.906, 19.963], [-8.193, 10.458, 19.979], [-6.065, 14.202, 19.984], [-10.614, 11.698, 19.978], [0.853, 3.488, 20.021], [0.2, 6.891, 20.051], [-4.398, 4.32, 20.06], [-4.994, 7.742, 20.008], [-5.499, 10.856, 19.967], [-8.486, 8.755, 22.04], [-9.024, 11.951, 22.046], [2.436, 3.863, 22.04], [1.846, 7.067, 22.06], [-2.765, 4.68, 22.062], [-3.37, 7.923, 22.058], [-3.924, 11.19, 22.033], [-5.798, 9.198, 22.054], [-6.326, 12.436, 22.023], [-6.884, 15.673, 22.055], [0.568, 1.854, 22.052], [-0.016, 5.102, 22.024], [-0.631, 8.347, 22.083], [-5.224, 5.942, 22.036], [-8.773, 13.674, 24.07], [2.687, 5.559, 24.097], [-1.919, 3.132, 24.076], [-2.528, 6.396, 24.102], [-3.103, 9.646, 24.074], [-3.652, 12.888, 24.079], [-8.199, 10.449, 24.135], [-6.056, 14.127, 24.089], [-10.637, 11.704, 24.104], [0.825, 3.542, 24.084], [0.213, 6.819, 24.09], [-4.39, 4.386, 24.076], [-4.972, 7.702, 24.093], [-5.512, 10.898, 24.104], [-8.474, 8.671, 26.148], [-9.064, 12.029, 26.168], [2.457, 3.752, 26.124], [1.872, 7.117, 26.076], [-2.8, 4.631, 26.083], [-3.38, 8.034, 26.124], [-3.929, 11.17, 26.17], [-5.743, 9.196, 26.217], [-6.312, 12.456, 26.154], [-6.878, 15.637, 26.124], [0.59, 1.843, 26.195], [-0.018, 5.077, 26.084], [-0.636, 8.402, 26.166], [-5.273, 5.95, 26.06]]}, "structure_relaxed_in_r2scan": {"lattice_angstrom": [[4.013, 5.676, 0.0], [-12.04, 11.351, 0.0], [4.382, -6.813, 46.111]], "species": ["Zr", "Zr", "Ni", "Zr", "Zr", "Ni", "Zr", "Ni", "Zr", "Ni", "Ni", "Zr", "Ni", "Ni", "Zr", "Zr", "Ni", "Ni", "Zr", "Zr", "Ge", "Ni", "Ni", "Ni", "Ni", "Zr", "Zr", "Zr", "Ge", "Ge", "Ge", "Ge", "Ni", "Ge", "Ge", "Ge", "Ge", "Ge", "Ge", "Zr", "Ge", "Ge", "Ge", "Ge", "Ge", "Ge", "Ge", "Ge", "Ge", "Ge", "Ge", "Ge", "Ge", "Ge", "Ge", "Ge", "Ge", "Ge", "Ge", "Ge", "Ge", "Ge", "Ge", "Ge", "Ge", "Ge", "Ge", "Ge", "Ge", "Ge", "Ge", "Ge", "Ge", "Ge", "Ge", "Ge", "Ge", "Ge", "Ge", "Ge", "Ge", "Ge", "Ge", "Ge", "Ge", "Ge", "Ge", "Ge", "Ge", "Ge", "Ge", "Ge", "Ge", "Ge", "Ge", "Ge", "Ge", "Ge", "Ge", "Ge", "Ge", "Ge", "Ge", "Ge", "Ge", "Ge", "Ge", "Ge", "Ge", "Ge", "Ge", "Ge", "Ge", "Ge", "Ge", "Ge", "Ge", "Ge", "Ge", "Ge", "Ge", "Ge", "Ge", "Ge", "Ge", "Ge", "Ge", "Ge", "Ge", "Ge", "Ge", "Ge", "Ge", "Ge", "Ge", "Ge", "Ge", "Ge", "Ge", "Ge", "Ge", "Ge", "Ge", "Ge", "Ge", "Ge", "Ge", "Ge", "Ge", "Ge", "Ge", "Ge", "Ge", "Ge", "Ge", "Ge", "Ge", "Ge", "Ge", "Ge", "Ge", "Ge", "Ge", "Ge", "Ge", "Ge", "Ge", "Ge", "Ge", "Zr", "Ge", "Ge", "Ge", "Zr", "Ge", "Ge", "Ge", "Ge", "Ge", "Ge", "Ge", "Ni", "Ni", "Ni", "Ge", "Zr", "Zr", "Ni", "Zr", "Ni", "Ni", "Zr", "Zr", "Zr", "Zr", "Ni", "Ni", "Zr", "Ni", "Ni", "Zr", "Ni", "Ni", "Zr", "Zr", "Ni", "Zr", "Zr", "Zr", "Zr", "Zr", "Zr", "Zr", "Zr", "Zr", "Zr", "Ni", "Ni", "Ni", "Ni", "Ni", "Ni", "Ni", "Ni", "Ni", "Ni", "Ni", "Ni", "Ni", "Ni", "Zr", "Zr", "Zr", "Zr", "Zr", "Zr", "Zr", "Zr", "Zr", "Zr", "Zr", "Zr", "Zr", "Zr", "Ni", "Ni", "Ni", "Ni", "Ni", "Ni", "Ni", "Ni", "Ni", "Ni", "Ni", "Ni", "Ni", "Ni", "Zr", "Zr", "Zr", "Zr", "Zr", "Zr", "Zr"], "cartesian_positions_angstrom": [[-0.502, 5.894, -18.149], [-6.961, 13.198, -18.213], [-8.109, 7.888, -18.149], [-5.676, 6.612, -18.136], [-6.297, 9.904, -18.027], [-3.567, 10.336, -18.03], [0.067, 2.64, -17.944], [-2.498, 3.933, -17.924], [-1.114, 9.095, -17.919], [-8.877, 11.423, -17.992], [-9.357, 14.304, -17.922], [-7.477, 16.489, -17.829], [2.131, 6.502, -17.866], [-2.972, 6.893, -17.848], [-4.689, 11.954, -16.292], [-8.945, 9.493, -16.289], [-6.541, 7.814, -16.064], [-7.767, 14.452, -16.043], [-3.825, 8.584, -15.972], [1.904, 4.681, -15.96], [-0.995, 4.32, -15.914], [-7.384, 11.815, -15.959], [-1.246, 6.787, -15.854], [-2.279, 10.862, -15.88], [-0.381, 1.134, -15.793], [1.256, 7.878, -15.776], [-9.771, 12.869, -15.536], [-3.549, 5.395, -15.448], [-1.194, 8.983, -15.062], [-6.251, 9.911, -15.089], [-7.267, 16.281, -14.794], [-6.433, 13.404, -14.501], [0.271, 3.09, -14.347], [-5.516, 6.734, -14.165], [-3.908, 10.899, -13.988], [0.056, 5.832, -13.941], [-8.563, 10.93, -13.954], [-2.33, 7.072, -13.68], [2.652, 6.612, -13.624], [-7.846, 8.06, -13.681], [2.027, 2.718, -12.611], [-3.926, 4.432, -12.456], [-8.239, 15.856, -12.382], [-2.027, 2.847, -12.089], [0.037, 4.189, -12.03], [-6.241, 14.223, -11.99], [-5.887, 8.506, -11.918], [-1.804, 8.569, -11.833], [-3.876, 9.854, -11.823], [-8.171, 9.938, -11.732], [-10.087, 12.896, -10.273], [-3.939, 5.625, -10.176], [4.021, 5.688, -10.162], [2.032, 7.127, -10.042], [-6.032, 12.744, -10.034], [0.067, 5.65, -10.013], [-3.985, 11.384, -9.947], [-1.937, 7.053, -9.942], [-5.95, 7.054, -9.966], [-8.107, 11.459, -9.881], [-10.022, 14.172, -8.105], [-8.028, 15.645, -8.09], [-3.984, 4.283, -8.075], [-6.047, 14.184, -8.036], [-1.997, 2.841, -8.023], [0.028, 4.239, -8.014], [-6.008, 8.523, -8.011], [-1.97, 8.518, -7.993], [-3.991, 9.923, -7.995], [-8.049, 9.915, -7.989], [-6.02, 12.77, -6.02], [-2.007, 7.095, -6.02], [-6.02, 7.095, -6.02], [-10.033, 12.77, -6.02], [2.007, 7.095, -6.02], [-8.027, 11.351, -6.02], [-4.013, 5.676, -6.02], [-4.013, 11.351, -6.02], [0.0, 0.0, -6.02], [0.0, 5.676, -6.02], [-8.027, 9.932, -4.013], [-4.013, 4.257, -4.013], [-4.013, 9.932, -4.013], [-8.027, 15.608, -4.013], [0.0, 4.257, -4.013], [-6.02, 14.189, -4.013], [-2.007, 8.514, -4.013], [-6.02, 8.514, -4.013], [-10.033, 14.189, -4.013], [-2.007, 2.838, -4.013], [-6.02, 12.77, -2.007], [-2.007, 7.095, -2.007], [-6.02, 7.095, -2.007], [-10.033, 12.77, -2.007], [2.007, 7.095, -2.007], [-8.027, 11.351, -2.007], [-4.013, 5.676, -2.007], [-4.013, 11.351, -2.007], [-12.04, 11.351, -2.007], [0.0, 5.676, -2.007], [-8.027, 9.932, 0.0], [-4.013, 4.257, 0.0], [-4.013, 9.932, 0.0], [-8.027, 15.608, 0.0], [0.0, 4.257, 0.0], [-6.02, 14.189, 0.0], [-2.007, 8.514, 0.0], [-6.02, 8.514, 0.0], [-10.033, 14.189, 0.0], [-2.007, 2.838, 0.0], [-6.02, 12.77, 2.007], [-2.007, 7.095, 2.007], [-6.02, 7.095, 2.007], [-10.033, 12.77, 2.007], [2.007, 7.095, 2.007], [-8.027, 11.351, 2.007], [-4.013, 5.676, 2.007], [-4.013, 11.351, 2.007], [0.0, 0.0, 2.007], [0.0, 5.676, 2.007], [-8.027, 9.932, 4.013], [-4.013, 4.257, 4.013], [-4.013, 9.932, 4.013], [-8.027, 15.608, 4.013], [0.0, 4.257, 4.013], [-6.02, 14.189, 4.013], [-2.007, 8.514, 4.013], [-6.02, 8.514, 4.013], [-10.033, 14.189, 4.013], [-2.007, 2.838, 4.013], [-6.02, 12.77, 6.02], [-2.007, 7.095, 6.02], [-6.02, 7.095, 6.02], [-10.033, 12.77, 6.02], [2.007, 7.095, 6.02], [-8.027, 11.351, 6.02], [-4.013, 5.676, 6.02], [-4.013, 11.351, 6.02], [0.0, 0.0, 6.02], [0.0, 5.676, 6.02], [-6.026, 14.217, 7.976], [-3.979, 9.95, 8.004], [1.988, 2.905, 7.98], [-8.005, 9.919, 8.011], [-2.087, 2.853, 8.003], [-0.062, 4.244, 8.018], [-8.006, 15.624, 8.004], [-1.975, 8.51, 8.064], [-5.978, 8.511, 8.093], [-4.047, 4.37, 8.18], [-3.984, 11.513, 9.886], [1.987, 6.966, 9.891], [-6.054, 12.799, 9.942], [-8.081, 11.407, 9.956], [-10.02, 12.896, 9.993], [-0.088, 5.657, 10.019], [-11.982, 11.376, 9.997], [-2.082, 7.147, 10.144], [-5.962, 7.176, 10.199], [-4.012, 5.581, 10.462], [-4.045, 10.038, 11.76], [-2.082, 2.666, 11.846], [-6.086, 14.221, 11.92], [-0.088, 4.146, 12.032], [-8.2, 10.106, 12.037], [-1.942, 8.777, 12.065], [-9.814, 14.247, 12.088], [-7.922, 15.856, 12.204], [-6.101, 8.8, 12.208], [-3.632, 4.491, 13.187], [-9.017, 11.982, 13.592], [-3.132, 7.264, 13.746], [-4.098, 11.388, 13.759], [0.345, 1.47, 13.565], [1.701, 7.002, 13.93], [-6.39, 12.81, 13.977], [-0.751, 4.879, 14.286], [-5.647, 6.006, 14.186], [-7.099, 15.696, 14.903], [-5.954, 9.066, 14.777], [-0.728, 8.283, 14.998], [0.327, 6.385, 15.818], [-5.62, 11.277, 15.677], [-10.636, 12.076, 15.849], [0.869, 3.31, 15.777], [-3.181, 9.498, 15.77], [-8.29, 10.349, 15.853], [-4.768, 7.35, 15.884], [-8.576, 13.618, 15.941], [-4.501, 4.718, 15.927], [-5.912, 13.928, 15.947], [-1.958, 3.04, 16.083], [-7.551, 7.13, 16.096], [2.736, 5.475, 16.018], [-2.404, 6.26, 16.168], [-3.903, 10.968, 17.884], [-9.04, 11.929, 17.922], [-5.769, 9.161, 17.816], [1.777, 6.992, 17.977], [-3.38, 7.991, 17.953], [-0.666, 8.3, 17.941], [-8.488, 8.79, 17.938], [2.419, 3.733, 17.984], [0.53, 1.77, 18.092], [-6.897, 15.625, 17.947], [-2.822, 4.543, 18.023], [-6.322, 12.377, 18.04], [-5.207, 5.891, 18.107], [-0.025, 5.006, 18.055], [-8.778, 13.64, 20.027], [2.656, 5.508, 20.012], [-1.94, 3.08, 20.024], [-2.514, 6.37, 19.973], [-3.089, 9.596, 20.049], [-3.642, 12.889, 19.928], [-8.198, 10.41, 19.982], [-6.07, 14.18, 19.987], [-10.64, 11.59, 20.003], [0.829, 3.529, 20.036], [0.199, 6.789, 20.008], [-4.377, 4.286, 20.031], [-4.984, 7.725, 19.984], [-5.483, 10.786, 19.962], [-8.453, 8.703, 22.026], [-9.011, 11.899, 22.032], [2.432, 3.84, 22.042], [1.84, 7.026, 22.035], [-2.769, 4.672, 22.037], [-3.339, 7.858, 22.036], [-3.907, 11.197, 22.014], [-5.778, 9.162, 22.047], [-6.309, 12.392, 21.996], [-6.884, 15.622, 22.068], [0.557, 1.811, 22.015], [-0.044, 5.065, 22.054], [-0.624, 8.311, 22.049], [-5.21, 5.921, 22.01], [-8.778, 13.634, 24.019], [2.674, 5.535, 24.089], [-1.934, 3.11, 24.029], [-2.541, 6.388, 24.1], [-3.106, 9.632, 24.018], [-3.643, 12.868, 24.063], [-8.196, 10.417, 24.105], [-6.058, 14.065, 24.058], [-10.653, 11.687, 24.069], [0.811, 3.487, 24.056], [0.196, 6.815, 24.067], [-4.406, 4.36, 24.043], [-4.973, 7.69, 24.068], [-5.517, 10.888, 24.076], [-8.476, 8.632, 26.115], [-9.067, 12.005, 26.122], [2.461, 3.704, 26.082], [1.86, 7.121, 26.048], [-2.803, 4.582, 26.05], [-3.388, 8.041, 26.104], [-3.917, 11.143, 26.134], [-5.746, 9.176, 26.208], [-6.317, 12.425, 26.131], [-6.868, 15.6, 26.047], [0.588, 1.795, 26.147], [-0.029, 5.028, 26.033], [-0.642, 8.377, 26.122], [-5.268, 5.933, 26.028]]}}, {"contact_face": "(010)", "contact_strains_percent": [0.2, -4.3], "area_angstrom2": 113.9, "formula": "Ge128Ni55Zr57", "electron_barrier_eV": 0.38, "hole_barrier_eV": 0.27, "interface_energy_J_per_m2": 0.41, "depth_of_the_deepest_atom_whose_bonding_differs_from_the_bulks_angstrom": 4.1, "k_mesh": [4, 2, 1], "largest_force_eV_per_angstrom": 0.097, "relaxation_settled": true, "thickest_mixed_layer_angstrom": 1.9, "contact_atoms": 112, "contact_atoms_over_3.6_angstrom_from_the_semiconductors": 72, "structure_from_the_learned_potential": {"lattice_angstrom": [[-8.027, 5.676, 0.0], [-4.013, -11.351, 0.0], [-1.199, -0.303, 40.709]], "species": ["Zr", "Zr", "Zr", "Zr", "Zr", "Zr", "Zr", "Zr", "Zr", "Ni", "Ni", "Ni", "Ni", "Ni", "Ni", "Ni", "Ni", "Ni", "Ni", "Ni", "Ni", "Ni", "Ni", "Ni", "Ni", "Ni", "Ni", "Zr", "Zr", "Zr", "Zr", "Zr", "Zr", "Zr", "Zr", "Zr", "Ge", "Ge", "Ge", "Ge", "Ge", "Ge", "Ge", "Ge", "Ge", "Ge", "Ge", "Ge", "Zr", "Ge", "Ge", "Zr", "Ge", "Ge", "Ge", "Ge", "Ge", "Ge", "Ge", "Ge", "Ge", "Ge", "Ge", "Ge", "Ge", "Ge", "Ge", "Ge", "Ge", "Ge", "Ge", "Ge", "Ge", "Ge", "Ge", "Ge", "Ge", "Ge", "Ge", "Ge", "Ge", "Ge", "Ge", "Ge", "Ge", "Ge", "Ge", "Ge", "Ge", "Ge", "Ge", "Ge", "Ge", "Ge", "Ge", "Ge", "Ge", "Ge", "Ge", "Ge", "Ge", "Ge", "Ge", "Ge", "Ge", "Ge", "Ge", "Ge", "Ge", "Ge", "Ge", "Ge", "Ge", "Ge", "Ge", "Ge", "Ge", "Ge", "Ge", "Ge", "Ge", "Ge", "Ge", "Ge", "Ge", "Ge", "Ge", "Ge", "Ge", "Ge", "Ge", "Ge", "Ge", "Ge", "Ge", "Ge", "Ge", "Ge", "Ge", "Ge", "Ge", "Ge", "Ge", "Ge", "Ge", "Ge", "Ge", "Ge", "Ge", "Ge", "Ge", "Ge", "Ge", "Ge", "Ge", "Ge", "Zr", "Ge", "Ni", "Ge", "Ge", "Ge", "Ge", "Ge", "Ge", "Ge", "Ge", "Ge", "Zr", "Zr", "Zr", "Zr", "Zr", "Zr", "Zr", "Zr", "Zr", "Ni", "Ni", "Ni", "Ni", "Ni", "Ni", "Ni", "Ni", "Ni", "Ni", "Ni", "Ni", "Ni", "Ni", "Ni", "Ni", "Ni", "Ni", "Zr", "Zr", "Zr", "Zr", "Zr", "Zr", "Zr", "Zr", "Zr", "Zr", "Zr", "Zr", "Zr", "Zr", "Zr", "Zr", "Zr", "Zr", "Ni", "Ni", "Ni", "Ni", "Ni", "Ni", "Ni", "Ni", "Ni", "Ni", "Ni", "Ni", "Ni", "Ni", "Ni", "Ni", "Ni", "Ni", "Zr", "Zr", "Zr", "Zr", "Zr", "Zr", "Zr", "Zr", "Zr"], "cartesian_positions_angstrom": [[-9.085, -5.986, -16.824], [-1.904, -1.583, -16.846], [-4.146, -4.729, -16.805], [-4.678, 0.276, -16.8], [-7.284, 2.209, -16.835], [-6.849, -2.775, -16.763], [-6.429, -7.849, -16.858], [-3.737, -9.775, -16.799], [-9.542, -1.001, -16.756], [-4.356, -2.227, -16.265], [-2.214, 0.962, -16.293], [-6.635, -5.303, -16.236], [-1.66, -4.148, -16.192], [-3.973, -7.238, -16.208], [-4.866, 2.814, -16.2], [-7.476, 4.724, -16.215], [-7.171, -0.306, -16.109], [-9.263, -3.491, -16.127], [-5.548, -3.712, -14.688], [-5.234, -8.757, -14.706], [-3.237, -0.665, -14.738], [-7.794, -6.89, -14.751], [-2.678, -5.772, -14.583], [-10.285, -5.158, -14.594], [-6.121, 1.316, -14.65], [-8.478, 3.076, -14.677], [-8.284, -1.838, -14.413], [-2.995, -3.174, -13.973], [-5.249, -6.179, -13.937], [-5.667, -1.255, -13.815], [-0.819, 0.039, -13.974], [-3.61, 1.791, -13.921], [-10.756, -2.634, -13.93], [-7.913, -4.37, -13.808], [-8.419, 0.618, -13.547], [-6.156, 3.733, -13.643], [-5.319, -3.759, -12.251], [-5.576, -8.531, -12.343], [-7.602, -6.904, -12.424], [-3.113, -5.31, -12.175], [-10.597, -5.112, -12.218], [-2.993, -0.88, -12.346], [-5.802, 1.101, -12.279], [-8.796, 3.174, -12.282], [-7.828, -1.945, -11.967], [-3.486, -7.657, -11.375], [-9.125, -3.881, -10.669], [-6.972, 4.103, -10.799], [-5.106, -1.269, -10.638], [-1.147, 0.598, -11.235], [-2.3, -4.553, -9.856], [-4.431, 2.722, -10.495], [-7.697, -5.798, -10.13], [-8.323, -0.261, -10.104], [-5.672, -4.464, -9.767], [0.006, -1.264, -8.294], [-4.076, -8.076, -9.045], [-6.335, 1.018, -9.697], [-3.961, -5.782, -8.498], [-3.03, 0.494, -9.649], [-6.251, -8.919, -8.228], [-9.934, -3.232, -8.279], [-1.91, -2.842, -8.067], [-8.199, -1.503, -7.995], [-7.999, -7.154, -8.01], [-6.073, -2.758, -8.02], [-3.89, -1.391, -8.041], [-6.133, 2.867, -7.948], [-6.02, -4.257, -6.02], [-6.02, 1.419, -6.02], [-2.007, -4.257, -6.02], [-2.007, 1.419, -6.02], [-10.033, -4.257, -6.02], [-4.013, 0.0, -6.02], [-8.027, -5.676, -6.02], [0.0, 0.0, -6.02], [-4.013, -5.676, -6.02], [-8.027, 0.0, -6.02], [-4.013, -1.419, -4.013], [-8.027, -7.095, -4.013], [-8.027, 4.257, -4.013], [-4.013, -7.095, -4.013], [-8.027, -1.419, -4.013], [-6.02, -8.514, -4.013], [-6.02, -2.838, -4.013], [-10.033, -2.838, -4.013], [-2.007, -2.838, -4.013], [-6.02, 2.838, -4.013], [-2.007, 1.419, -2.007], [-6.02, -4.257, -2.007], [-10.033, -4.257, -2.007], [-2.007, -4.257, -2.007], [-6.02, 1.419, -2.007], [-4.013, -5.676, -2.007], [-4.013, 0.0, -2.007], [-8.027, 0.0, -2.007], [0.0, 0.0, -2.007], [-8.027, -5.676, -2.007], [-4.013, -7.095, 0.0], [-4.013, -1.419, 0.0], [-8.027, -1.419, 0.0], [-8.027, 4.257, 0.0], [-8.027, -7.095, 0.0], [-2.007, -2.838, 0.0], [-6.02, -8.514, 0.0], [-6.02, 2.838, 0.0], [-10.033, -2.838, 0.0], [-6.02, -2.838, 0.0], [-2.007, -4.257, 2.007], [-2.007, 1.419, 2.007], [-6.02, 1.419, 2.007], [-10.033, -4.257, 2.007], [-6.02, -4.257, 2.007], [0.0, 0.0, 2.007], [-4.013, -5.676, 2.007], [-8.027, -5.676, 2.007], [-8.027, 0.0, 2.007], [-4.013, 0.0, 2.007], [-8.027, 4.257, 4.013], [-4.013, -7.095, 4.013], [-8.027, -7.095, 4.013], [-8.027, -1.419, 4.013], [-4.013, -1.419, 4.013], [-10.033, -2.838, 4.013], [-2.007, -2.838, 4.013], [-6.02, -2.838, 4.013], [-6.02, 2.838, 4.013], [-6.02, -8.514, 4.013], [-10.033, -4.257, 6.02], [-2.007, -4.257, 6.02], [-6.02, -4.257, 6.02], [-6.02, 1.419, 6.02], [-2.007, 1.419, 6.02], [-8.027, 0.0, 6.02], [0.0, 0.0, 6.02], [-4.013, 0.0, 6.02], [-8.027, -5.676, 6.02], [-4.013, -5.676, 6.02], [-10.066, -2.746, 7.939], [-5.869, -2.745, 7.913], [-8.034, -7.192, 7.947], [-8.028, 4.168, 7.965], [-7.978, -1.408, 8.03], [-5.995, -8.512, 8.068], [-4.025, -7.012, 8.089], [-5.983, 2.703, 8.134], [-2.095, -2.759, 8.058], [-4.017, -1.162, 8.221], [-10.128, -4.438, 9.708], [-8.297, 0.419, 9.728], [-7.94, -5.62, 9.799], [-5.856, -4.185, 9.88], [-0.174, -0.01, 9.897], [-5.88, 1.021, 10.036], [-4.139, -5.901, 10.361], [-5.835, -9.518, 10.364], [-8.144, -2.659, 10.536], [-2.523, -2.488, 10.534], [-4.403, -0.846, 10.573], [-5.688, -2.502, 11.836], [-8.439, 4.213, 11.876], [-3.394, 0.751, 11.897], [-5.075, -7.624, 11.879], [-6.169, 2.679, 11.957], [-2.734, -4.616, 11.982], [-8.561, -0.442, 12.061], [-10.247, -3.857, 12.153], [-8.132, -5.477, 12.2], [-3.162, -1.87, 13.17], [-5.868, -0.002, 13.194], [-5.416, -5.032, 13.428], [-7.665, -8.156, 13.39], [-4.842, -10.034, 13.478], [-2.729, -7.02, 13.613], [-8.468, 1.946, 13.638], [-7.968, -3.009, 13.654], [-10.323, -6.394, 13.702], [-3.358, 0.649, 14.246], [-0.844, -1.14, 14.254], [-5.254, -7.502, 14.262], [-5.464, -2.568, 14.257], [-3.031, -4.335, 14.312], [-5.938, 2.37, 14.352], [-8.27, -0.554, 14.425], [-7.763, -5.721, 14.46], [-10.445, -3.808, 14.494], [-4.459, -0.937, 15.756], [-6.282, -9.124, 15.812], [-1.84, -2.786, 15.836], [-4.072, -5.975, 15.852], [-6.664, -4.073, 15.892], [-11.65, -5.368, 15.919], [-8.944, -7.303, 15.914], [-7.16, 0.969, 15.944], [-9.379, -2.164, 15.962], [-2.052, -0.286, 16.445], [-4.696, 1.547, 16.479], [-4.252, -3.436, 16.469], [-3.838, -8.504, 16.483], [-6.888, -1.533, 16.471], [-7.405, 3.47, 16.491], [-9.646, 0.357, 16.502], [-6.484, -6.627, 16.507], [-9.143, -4.73, 16.552], [-9.382, -2.181, 18.777], [-7.165, 0.957, 18.779], [-8.952, -7.264, 18.772], [-6.691, -4.058, 18.755], [-4.482, -0.948, 18.742], [-6.267, -9.123, 18.745], [-4.049, -5.994, 18.749], [-1.8, -2.802, 18.758], [-11.624, -5.358, 18.774], [-9.15, -4.72, 19.352], [-6.934, -1.552, 19.343], [-4.698, 1.566, 19.348], [-6.507, -6.593, 19.344], [-4.226, -3.471, 19.34], [-2.045, -0.287, 19.339], [-3.808, -8.516, 19.34], [-9.635, 0.344, 19.347], [-7.381, 3.476, 19.349], [-8.058, -3.118, 21.044], [-5.835, -0.001, 21.047], [-7.623, -8.173, 21.034], [-5.36, -5.036, 21.033], [-3.123, -1.892, 21.036], [-4.937, -10.067, 21.047], [-2.708, -6.937, 21.04], [-8.517, 1.915, 21.039], [-10.252, -6.308, 21.042], [-7.809, -5.625, 21.627], [-5.594, -2.514, 21.607], [-3.38, 0.639, 21.606], [-5.157, -7.554, 21.615], [-2.926, -4.42, 21.637], [-0.676, -1.228, 21.622], [-10.501, -3.777, 21.641], [-8.297, -0.617, 21.646], [-6.057, 2.512, 21.634]]}, "structure_relaxed_in_r2scan": {"lattice_angstrom": [[-8.027, 5.676, 0.0], [-4.013, -11.351, 0.0], [-1.2, -0.321, 40.736]], "species": ["Zr", "Zr", "Zr", "Zr", "Zr", "Zr", "Zr", "Zr", "Zr", "Ni", "Ni", "Ni", "Ni", "Ni", "Ni", "Ni", "Ni", "Ni", "Ni", "Ni", "Ni", "Ni", "Ni", "Ni", "Ni", "Ni", "Ni", "Zr", "Zr", "Zr", "Zr", "Zr", "Zr", "Zr", "Zr", "Zr", "Ge", "Ge", "Ge", "Ge", "Ge", "Ge", "Ge", "Ge", "Ge", "Ge", "Ge", "Ge", "Zr", "Ge", "Ge", "Zr", "Ge", "Ge", "Ge", "Ge", "Ge", "Ge", "Ge", "Ge", "Ge", "Ge", "Ge", "Ge", "Ge", "Ge", "Ge", "Ge", "Ge", "Ge", "Ge", "Ge", "Ge", "Ge", "Ge", "Ge", "Ge", "Ge", "Ge", "Ge", "Ge", "Ge", "Ge", "Ge", "Ge", "Ge", "Ge", "Ge", "Ge", "Ge", "Ge", "Ge", "Ge", "Ge", "Ge", "Ge", "Ge", "Ge", "Ge", "Ge", "Ge", "Ge", "Ge", "Ge", "Ge", "Ge", "Ge", "Ge", "Ge", "Ge", "Ge", "Ge", "Ge", "Ge", "Ge", "Ge", "Ge", "Ge", "Ge", "Ge", "Ge", "Ge", "Ge", "Ge", "Ge", "Ge", "Ge", "Ge", "Ge", "Ge", "Ge", "Ge", "Ge", "Ge", "Ge", "Ge", "Ge", "Ge", "Ge", "Ge", "Ge", "Ge", "Ge", "Ge", "Ge", "Ge", "Ge", "Ge", "Ge", "Ge", "Ge", "Ge", "Ge", "Ge", "Ge", "Ge", "Zr", "Ge", "Ni", "Ge", "Ge", "Ge", "Ge", "Ge", "Ge", "Ge", "Ge", "Ge", "Zr", "Zr", "Zr", "Zr", "Zr", "Zr", "Zr", "Zr", "Zr", "Ni", "Ni", "Ni", "Ni", "Ni", "Ni", "Ni", "Ni", "Ni", "Ni", "Ni", "Ni", "Ni", "Ni", "Ni", "Ni", "Ni", "Ni", "Zr", "Zr", "Zr", "Zr", "Zr", "Zr", "Zr", "Zr", "Zr", "Zr", "Zr", "Zr", "Zr", "Zr", "Zr", "Zr", "Zr", "Zr", "Ni", "Ni", "Ni", "Ni", "Ni", "Ni", "Ni", "Ni", "Ni", "Ni", "Ni", "Ni", "Ni", "Ni", "Ni", "Ni", "Ni", "Ni", "Zr", "Zr", "Zr", "Zr", "Zr", "Zr", "Zr", "Zr", "Zr"], "cartesian_positions_angstrom": [[-9.067, -5.971, -16.791], [-1.916, -1.579, -16.849], [-4.137, -4.714, -16.794], [-4.646, 0.307, -16.812], [-7.286, 2.217, -16.836], [-6.851, -2.8, -16.78], [-6.393, -7.846, -16.853], [-3.721, -9.751, -16.804], [-9.505, -0.961, -16.747], [-4.378, -2.204, -16.259], [-2.19, 0.972, -16.288], [-6.611, -5.314, -16.238], [-1.676, -4.122, -16.22], [-3.936, -7.222, -16.212], [-4.837, 2.838, -16.247], [-7.475, 4.75, -16.234], [-7.106, -0.319, -16.157], [-9.273, -3.468, -16.12], [-5.583, -3.708, -14.677], [-5.169, -8.753, -14.708], [-3.237, -0.641, -14.72], [-7.72, -6.923, -14.732], [-2.69, -5.741, -14.576], [-10.352, -5.086, -14.558], [-6.044, 1.322, -14.694], [-8.507, 3.114, -14.705], [-8.199, -1.864, -14.432], [-3.011, -3.176, -13.985], [-5.216, -6.164, -13.929], [-5.637, -1.21, -13.882], [-0.833, 0.039, -14.03], [-3.589, 1.816, -13.971], [-10.696, -2.583, -13.926], [-7.924, -4.417, -13.881], [-8.378, 0.64, -13.728], [-6.126, 3.754, -13.769], [-5.316, -3.681, -12.227], [-5.544, -8.545, -12.357], [-7.523, -6.922, -12.38], [-3.126, -5.249, -12.113], [-10.66, -5.145, -12.186], [-2.901, -0.909, -12.335], [-5.871, 1.186, -12.293], [-8.783, 3.092, -12.317], [-7.813, -1.973, -11.999], [-3.481, -7.634, -11.38], [-9.171, -3.886, -10.656], [-6.929, 3.968, -10.913], [-5.063, -1.118, -10.695], [-1.101, 0.619, -11.229], [-2.281, -4.62, -9.765], [-4.442, 2.704, -10.528], [-7.693, -5.765, -10.125], [-8.258, -0.258, -10.115], [-5.652, -4.48, -9.76], [-0.06, -1.163, -8.307], [-4.093, -8.121, -9.077], [-6.274, 1.006, -9.526], [-3.97, -5.832, -8.476], [-3.013, 0.477, -9.649], [-6.268, -8.927, -8.23], [-9.937, -3.22, -8.26], [-1.938, -2.812, -8.047], [-8.182, -1.5, -8.003], [-8.042, -7.152, -8.042], [-6.087, -2.793, -8.005], [-3.962, -1.404, -8.019], [-6.224, 2.917, -7.936], [-6.02, -4.257, -6.02], [-6.02, 1.419, -6.02], [-2.007, -4.257, -6.02], [-2.007, 1.419, -6.02], [-10.033, -4.257, -6.02], [-4.013, 0.0, -6.02], [-8.027, -5.676, -6.02], [0.0, 0.0, -6.02], [-4.013, -5.676, -6.02], [-8.027, 0.0, -6.02], [-4.013, -1.419, -4.013], [-8.027, -7.095, -4.013], [-8.027, 4.257, -4.013], [-4.013, -7.095, -4.013], [-8.027, -1.419, -4.013], [-6.02, -8.514, -4.013], [-6.02, -2.838, -4.013], [-10.033, -2.838, -4.013], [-2.007, -2.838, -4.013], [-6.02, 2.838, -4.013], [-2.007, 1.419, -2.007], [-6.02, -4.257, -2.007], [-10.033, -4.257, -2.007], [-2.007, -4.257, -2.007], [-6.02, 1.419, -2.007], [-4.013, -5.676, -2.007], [-4.013, 0.0, -2.007], [-8.027, 0.0, -2.007], [0.0, 0.0, -2.007], [-8.027, -5.676, -2.007], [-4.013, -7.095, 0.0], [-4.013, -1.419, 0.0], [-8.027, -1.419, 0.0], [-8.027, 4.257, 0.0], [-8.027, -7.095, 0.0], [-2.007, -2.838, 0.0], [-6.02, -8.514, 0.0], [-6.02, 2.838, 0.0], [-10.033, -2.838, 0.0], [-6.02, -2.838, 0.0], [-2.007, -4.257, 2.007], [-2.007, 1.419, 2.007], [-6.02, 1.419, 2.007], [-10.033, -4.257, 2.007], [-6.02, -4.257, 2.007], [0.0, 0.0, 2.007], [-4.013, -5.676, 2.007], [-8.027, -5.676, 2.007], [-8.027, 0.0, 2.007], [-4.013, 0.0, 2.007], [-8.027, 4.257, 4.013], [-4.013, -7.095, 4.013], [-8.027, -7.095, 4.013], [-8.027, -1.419, 4.013], [-4.013, -1.419, 4.013], [-10.033, -2.838, 4.013], [-2.007, -2.838, 4.013], [-6.02, -2.838, 4.013], [-6.02, 2.838, 4.013], [-6.02, -8.514, 4.013], [-10.033, -4.257, 6.02], [-2.007, -4.257, 6.02], [-6.02, -4.257, 6.02], [-6.02, 1.419, 6.02], [-2.007, 1.419, 6.02], [-8.027, 0.0, 6.02], [0.0, 0.0, 6.02], [-4.013, 0.0, 6.02], [-8.027, -5.676, 6.02], [-4.013, -5.676, 6.02], [-10.077, -2.76, 7.941], [-5.869, -2.73, 7.892], [-8.031, -7.19, 7.95], [-8.019, 4.156, 7.958], [-7.988, -1.413, 7.989], [-5.997, -8.522, 8.08], [-4.028, -7.021, 8.072], [-5.974, 2.691, 8.142], [-2.095, -2.758, 8.044], [-4.019, -1.162, 8.222], [-10.145, -4.443, 9.709], [-8.264, 0.4, 9.689], [-7.934, -5.604, 9.786], [-5.873, -4.188, 9.829], [-0.165, -0.046, 9.896], [-5.878, 0.976, 10.048], [-4.171, -5.897, 10.342], [-5.788, -9.536, 10.373], [-8.133, -2.722, 10.455], [-2.518, -2.493, 10.536], [-4.359, -0.858, 10.593], [-5.734, -2.505, 11.83], [-8.415, 4.162, 11.858], [-3.426, 0.801, 11.893], [-5.008, -7.65, 11.881], [-6.111, 2.704, 11.928], [-2.723, -4.642, 11.956], [-8.612, -0.477, 12.011], [-10.239, -3.89, 12.15], [-8.133, -5.526, 12.176], [-3.221, -1.916, 13.219], [-5.858, -0.014, 13.209], [-5.405, -5.013, 13.58], [-7.646, -8.195, 13.552], [-4.806, -10.009, 13.566], [-2.721, -7.03, 13.656], [-8.472, 1.964, 13.623], [-7.968, -3.01, 13.639], [-10.331, -6.392, 13.702], [-3.298, 0.604, 14.227], [-0.888, -1.126, 14.214], [-5.238, -7.494, 14.264], [-5.527, -2.495, 14.257], [-2.968, -4.374, 14.299], [-5.968, 2.376, 14.335], [-8.248, -0.554, 14.384], [-7.813, -5.663, 14.446], [-10.394, -3.838, 14.502], [-4.458, -0.927, 15.775], [-6.259, -9.132, 15.833], [-1.824, -2.793, 15.826], [-4.066, -5.966, 15.865], [-6.677, -4.058, 15.911], [-11.654, -5.36, 15.924], [-8.947, -7.302, 15.917], [-7.166, 0.977, 15.927], [-9.343, -2.172, 15.979], [-2.054, -0.298, 16.429], [-4.694, 1.542, 16.46], [-4.244, -3.426, 16.45], [-3.813, -8.483, 16.476], [-6.886, -1.524, 16.462], [-7.4, 3.483, 16.465], [-9.631, 0.352, 16.487], [-6.494, -6.622, 16.488], [-9.147, -4.737, 16.557], [-9.374, -2.181, 18.788], [-7.153, 0.972, 18.783], [-8.953, -7.267, 18.785], [-6.696, -4.057, 18.77], [-4.479, -0.94, 18.769], [-6.268, -9.126, 18.765], [-4.043, -5.978, 18.764], [-1.8, -2.813, 18.768], [-11.632, -5.356, 18.782], [-9.157, -4.721, 19.367], [-6.927, -1.549, 19.362], [-4.69, 1.565, 19.353], [-6.502, -6.594, 19.342], [-4.237, -3.46, 19.338], [-2.043, -0.292, 19.349], [-3.81, -8.503, 19.349], [-9.623, 0.341, 19.356], [-7.39, 3.486, 19.352], [-8.051, -3.128, 21.064], [-5.833, 0.011, 21.061], [-7.598, -8.184, 21.042], [-5.371, -5.026, 21.044], [-3.123, -1.895, 21.046], [-4.936, -10.062, 21.061], [-2.691, -6.933, 21.059], [-8.503, 1.913, 21.052], [-10.27, -6.299, 21.06], [-7.82, -5.649, 21.624], [-5.593, -2.514, 21.62], [-3.376, 0.637, 21.619], [-5.14, -7.535, 21.616], [-2.924, -4.42, 21.625], [-0.675, -1.231, 21.627], [-10.498, -3.775, 21.637], [-8.284, -0.624, 21.638], [-6.042, 2.532, 21.635]]}}], "notes_on_the_results": {"notes": ["at electron barriers under 0.28 eV the Fermi level is inside r²SCAN's own conduction band, whose electrons may hold the barrier up", "at hole barriers under 0.02 eV the Fermi level is inside r²SCAN's own valence band, whose holes may hold the barrier up", "in all of its cells the two crystals have mixed, so the interface isn't abrupt: the barrier there is that of the mixed layer found, and not of the contact's own crystal and face, and the interface energy includes the heat of that reaction, as far as this thin cell and short search let it go", "the search could add or remove atoms at the chemical potentials given, as if from a reservoir, and the interface energy includes what that gained; had the two crystals been their only source, with pure elements left over, the same cells would give 0.35 J/m², or less if those elements reacted in turn"]}, "run_times": ["structure search with the learned potential PET-MAD, 6 runs (150 to 265 atoms): 554 to 1,239 s each on 16 vCPUs (AMD EPYC, Intel Xeon).", "r²SCAN relaxation in our DFT code (150 atoms): 289 s on 16 vCPUs (AMD EPYC).", "r²SCAN single point in our DFT code (150 atoms): 653 s on 60 vCPUs (AMD EPYC).", "r²SCAN relaxation in our DFT code, 3 runs (203 to 265 atoms): 475 to 954 s each on 60 vCPUs (AMD EPYC, Intel Xeon).", "r²SCAN single point in our DFT code, 3 runs (203 to 265 atoms): 243 to 588 s each on 60 vCPUs (AMD EPYC, Intel Xeon)."]}